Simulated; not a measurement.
{"film": "amorphous GeS₂", "guest": "Ca", "charge": "0", "method": "Plane-wave PAW DFT in our DFT code, at Γ, in fixed periodic cells with one added atom of the guest. Many starts were proposed by a learned potential, and r²SCAN found every structure here, with a cutoff of 330 eV, coarse grids and a held total spin. Energies are single points at those structures, with a free spin and the program's search for lower electronic states, in r²SCAN, r²SCAN+rVV10 and PBEsol at 570 eV, and in HSE06 and DD-PBE0 at 510 eV. (The cutoffs are smooth, and the program's warnings quote their upper ends, 10% higher.) Another method may prefer another site, spin or path than r²SCAN's. DD-PBE0 is PBE0 with 1/ε∞ of exact exchange, here 0.23. A full shell with a wide gap was tested for a magnetic state only in r²SCAN. There is no spin–orbit coupling, and no thermal or zero-point term. A cell's highest filled and lowest empty Kohn–Sham levels are given where they lie at the guest, shifted for its images, which can put them outside the gap.", "cells": "The film is modelled by 6 periodic cells, with no surface, which were chosen from 10 for a low energy and a wide gap. First a learned NEP potential quenched them from the melt at a median rate of about 0.5 K/ps under 0.3 GPa, and the learned PET-MAD-S 1.6 annealed those. r²SCAN, in an earlier build of our DFT code, then aged each by keeping whichever of over 100 local disturbances lowered it, and r²SCAN+rVV10 relaxed it to zero stress. This record uses 2 of them. ", "check_against_measurements": "This film and charge haven't been checked. In the method's main check, which it missed, singly charged ions' barriers in SiO₂ and As₂Se₃ were about a quarter too low. Six looser comparisons were from 56% too low to 31% too high, and four disputed or doubtful measurements were missed by factors of 2 to 9.", "known_errors": "Cells' barriers scatter by a median 21% of their mean. A missed chain leaves a barrier too high, and a missed site too low. Searched twice as hard from another seed, 11 barriers under 2.8 eV moved by a mean of 7% (37% at worst). Higher ones are usually too high: 11 moved by a mean of 12% (39% at worst), mostly downwards. The RPA, at r²SCAN's structures, differed from 113 full shells' barriers by a mean of 4%, and VASP's r²SCAN from 14 barriers by 1%. In cells four times as large, 9 barriers at charge +1 moved by a mean of 1.4%, and 3 other saddles weren't found again. Real films have rarer and deeper traps, and other defects, than a few small cells do.", "film_alone": {"atoms_in_a_cell": {"Ge": 34, "S": 68}, "density_g_per_cm3": 2.77, "r²SCAN_permittivity_at_Γ_as_a_median_of_three_cells": {"static": 6.29, "optical": 4.33}, "flaws_summed_over_these_cells": {"Ge with 2 bonds": 3, "Ge with 3 bonds": 2}}, "definitions": "A cell's barrier is the highest top on the lowest chain of hops found that takes the guest from its lowest site to a site at least 10 Å away, and counts from the lowest site. The search, in r²SCAN, pulled the guest from the low sites in many directions, ran elastic bands between some of them, converged the saddles that mattered, and relaxed to both sides of each. The other methods were run only at the first site and r²SCAN's one or two highest tops, so they can miss their own highest. It's that atom's own barrier, with no field and no other defect. The charge is the whole cell's, and the barrier has no correction for its images. The film's strain energy is that of its atoms as they stand, with the guest taken away, over the untouched film. Its lasting change compares the last site with the first, each emptied and relaxed. Two of the film's atoms count as bonded up to 0.33 Å over their covalent radii's sum, unless both are Si, Ge, B or P and they share two or more N, O or C neighbours. A bond is listed as broken or made only if their distance also changes by over 0.5 Å, and a metal's contacts with metals, Si or Ge aren't listed.", "this_charge's_mean_energy_over_the_stablest_at_mid-gap_eV": {"r²SCAN": 0.0, "HSE06": 0.0}, "mean_barrier_eV": {"r²SCAN": 1.26, "r²SCAN+rVV10": 1.24, "PBEsol": 1.1, "HSE06": 1.27, "DD-PBE0": 1.26}, "methods_spread_percent_of_r²SCAN's": 13, "methods_agree_on_the_cells'_order": true, "rates": {"about": "log₁₀ of the rate a second of such a move, from each method's mean barrier, with an assumed prefactor of 10¹³ a second, no field, and the film and the charge unchanged. An error of 0.2 eV is 1.5 powers of ten at 400 °C.", "100 °C": {"r²SCAN": -4.0, "r²SCAN+rVV10": -3.7, "PBEsol": -1.9, "HSE06": -4.2, "DD-PBE0": -4.0, "r²SCAN's_slowest_and_fastest_cells": [-8.0, 0.0]}, "400 °C": {"r²SCAN": 3.6, "r²SCAN+rVV10": 3.7, "PBEsol": 4.8, "HSE06": 3.5, "DD-PBE0": 3.6, "r²SCAN's_slowest_and_fastest_cells": [1.4, 5.8]}}, "by_cell": {"cell 1": {"search": "430 pulls and 13 bands met 150 sites and 36 converged saddles, in 15,586 force calls, of which the last 3,633 gained little or nothing.", "barrier_eV": {"r²SCAN": 1.55, "r²SCAN+rVV10": 1.54, "PBEsol": 1.33, "HSE06": 1.62, "DD-PBE0": 1.62}, "r²SCAN": {"lowest_site": {"film's_bonds_changed": {"broken": {"Ge–S": 1}}, "neighbours_Å": "S 2.75, S 2.81, S 2.91, S 2.93, S 2.95, S 3.26", "guest's_Bader_charge_e": 1.55, "cell's_moment_μB": 0, "film's_strain_energy_eV": 2.04, "atoms_within_3.6_Å_of_the_guest_xyz": "S 1.21 -1.80 1.69; S 2.16 -0.88 -1.57; S -1.70 1.09 2.10; S -2.07 -2.00 0.53; S 1.76 2.13 1.02; S -1.12 -1.14 -2.84; Ge 0.79 -2.34 -2.51"}, "highest_top": {"distance_from_the_lowest_site_Å": 9.0, "film's_bonds_changed_since_then": {"broken": {"Ge–S": 1}, "made": {"Ge–S": 1}}, "neighbours_Å": "S 2.78, S 2.83, S 2.90, S 2.95, S 3.16, Ge 3.23, S 3.28", "guest's_Bader_charge_e": 1.58, "cell's_moment_μB": 0, "film's_strain_energy_eV": 3.05, "atoms_within_3.6_Å_of_the_guest_xyz": "S 2.01 1.67 0.94; S -2.62 0.71 -0.83; S -1.48 -2.37 0.78; S 2.28 -0.58 -1.77; S -1.12 -1.66 -2.44; Ge -2.70 -1.54 -0.88; S -0.55 -0.12 3.23; S 0.08 3.07 -1.57"}, "hops": [{"top_eV": 1.18, "neighbours_at_the_top_Å": "S 2.67, S 2.73, S 2.73, S 2.93, S 3.04, Ge 3.45", "next_site_eV": 0.76, "neighbours_there_Å": "S 2.80, S 2.91, S 2.96, S 3.08, S 3.08, S 3.11, S 3.17", "guest_moves_Å": 5.2, "film's_largest_move_Å": 1.1, "lesser_sites_passed": 2}, {"top_eV": 1.51, "neighbours_at_the_top_Å": "S 2.73, S 2.80, S 2.91, S 2.94, S 3.21", "next_site_eV": 1.03, "neighbours_there_Å": "S 2.80, S 2.85, S 2.85, S 2.87, S 2.88, S 2.94", "guest_moves_Å": 3.2, "film's_largest_move_Å": 0.6}, {"top_eV": 1.55, "neighbours_at_the_top_Å": "S 2.78, S 2.83, S 2.90, S 2.95, S 3.16, Ge 3.23, S 3.28", "next_site_eV": 1.26, "neighbours_there_Å": "S 2.67, S 2.75, S 2.85, S 2.90, S 3.19", "guest_moves_Å": 5.3, "film's_largest_move_Å": 0.6, "lesser_sites_passed": 3}], "film's_bonds_changed_at_the_end": {"broken": {"Ge–S": 1}, "made": {"Ge–S": 1}}, "lasting_change_in_the_film_eV": 0.0}}, "cell 2": {"search": "194 pulls and 11 bands met 78 sites and 15 converged saddles, in 7,598 force calls, of which the last 3,734 gained little or nothing.", "barrier_eV": {"r²SCAN": 0.96, "r²SCAN+rVV10": 0.93, "PBEsol": 0.87, "HSE06": 0.92, "DD-PBE0": 0.9}, "r²SCAN": {"lowest_site": {"film's_bonds_changed": {"broken": {"S–S": 1}, "made": {"Ge–S": 1}}, "neighbours_Å": "S 2.65, S 2.82, S 2.83, S 2.89, S 2.92, S 3.09", "guest's_Bader_charge_e": 1.54, "cell's_moment_μB": 0, "film's_strain_energy_eV": 1.75, "atoms_within_3.6_Å_of_the_guest_xyz": "S -0.02 0.66 -2.57; S 2.82 0.09 0.17; S 0.19 -2.68 -0.91; S 1.09 -0.66 2.59; S -1.35 2.44 0.86; S -2.29 -1.04 1.81; Ge -2.47 1.12 2.33"}, "highest_top": {"distance_from_the_lowest_site_Å": 9.8, "film's_bonds_changed_since_then": {"broken": {"Ge–S": 1}, "made": {"S–S": 1}}, "neighbours_Å": "S 2.63, S 2.64, S 2.69, S 2.85", "guest's_Bader_charge_e": 1.55, "cell's_moment_μB": 0, "film's_strain_energy_eV": 1.96, "atoms_within_3.6_Å_of_the_guest_xyz": "S -1.51 -2.15 0.10; S 1.57 2.02 0.64; S -0.05 -0.35 -2.67; S -1.90 2.05 -0.59; Ge -1.73 -1.67 -2.08"}, "hops": [{"top_eV": 0.9, "neighbours_at_the_top_Å": "S 2.62, S 2.75, S 2.89, S 2.91", "next_site_eV": 0.06, "neighbours_there_Å": "S 2.73, S 2.75, S 2.86, S 2.97, S 3.05, S 3.26", "guest_moves_Å": 4.8, "film's_largest_move_Å": 0.5}, {"top_eV": 0.54, "neighbours_at_the_top_Å": "S 2.74, S 2.75, S 2.76, S 3.10, S 3.14", "next_site_eV": 0.07, "neighbours_there_Å": "S 2.81, S 2.84, S 2.84, S 2.87, S 2.92, S 3.02", "guest_moves_Å": 3.8, "film's_largest_move_Å": 0.5, "lesser_sites_passed": 1}, {"top_eV": 0.62, "neighbours_at_the_top_Å": "S 2.79, S 2.80, S 2.81, S 2.91, S 2.97, S 3.08", "next_site_eV": 0.34, "neighbours_there_Å": "S 2.79, S 2.79, S 2.81, S 2.90, S 2.98, S 3.08", "guest_moves_Å": 0.1, "film's_largest_move_Å": 2.1, "lesser_sites_passed": 1}, {"top_eV": 0.96, "neighbours_at_the_top_Å": "S 2.63, S 2.64, S 2.69, S 2.85", "next_site_eV": 0.14, "neighbours_there_Å": "S 2.75, S 2.84, S 2.86, S 3.04, S 3.29, S 3.30", "guest_moves_Å": 4.4, "film's_largest_move_Å": 0.4}], "film's_bonds_changed_at_the_end": {"broken": {"Ge–S": 1}, "made": {"S–S": 1}}, "lasting_change_in_the_film_eV": -0.5}}}, "doubts": ["Some of these results are doubtful; see the notes after them."], "notes_on_the_results": {"doubts": ["At the lowest site in cell 1, the guest binds to or undoes a flaw of the cell's own (Ge with 2 bonds), which may hold some of the charge, and may be rarer in a real film.", "At the lowest site in cell 2, the guest binds to or undoes a flaw of the cell's own (Ge with 3 bonds), which may hold some of the charge, and may be rarer in a real film."]}, "run_times": ["further relaxations at one charge, in r²SCAN at the searches' cutoff, in our DFT code, 2 runs (103 atoms): 96 to 99 s each on one H100.", "a stretch of the search for hops, in r²SCAN at the searches' cutoff, in our DFT code, 2 runs (103 atoms): 974 to 1,952 s each on one H100.", "single points in r²SCAN, with the search for lower states, in our DFT code, 7 runs (102 to 103 atoms): 119 to 3,275 s each on 8 vCPUs (AMD EPYC 9755).", "single points in r²SCAN, then r²SCAN+rVV10, then PBEsol, with the search for lower states, in our DFT code, 6 runs (103 atoms): 188 to 318 s each on 8 vCPUs (AMD EPYC 9755).", "single points in HSE06, then DD-PBE0, with the search for lower states, in our DFT code, 6 runs (103 atoms): 17 to 34 s each on one H100.", "relaxations of the film with the guest taken out, in r²SCAN at the searches' cutoff, in our DFT code, 2 runs (102 atoms): 658 to 1,006 s each on 4 vCPUs (AMD EPYC 9755)."]}